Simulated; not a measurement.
{"material": "amorphous La₆₉Zr₃₁ oxide", "nominal_atomic_percent": {"La": 25.99, "O": 62.34, "Zr": 11.68}, "how_its_cells_were_made": "The learned potential PET-MAD-S 1.6 cooled 6 melts of about 100 atoms (starting temperature 4000 to 4400 K) at 88 to 97 K/ps, with its pressure corrected to DFT's, to 45% of their starting temperature, and then to 300 K in a few ps. VASP, in r²SCAN+rVV10 without spin, then relaxed each glass's atoms and volume at 0 K. Springs kept the hot anions from pairing. So fast a quench leaves more disorder than a real glass has, and the composition may really crystallise or unmix.", "cell": "Number 2 of 6. One cell's values scatter about the glass's.", "atoms_in_the_cell": {"La": 26, "O": 63, "Zr": 12}, "structure": {"method": "A learned potential's quench, last relaxed in r²SCAN+rVV10 by our DFT code.", "cubic_cell_side_angstrom": 11.693, "positions_angstrom": {"La": [[8.1, 11.6, 0.45], [3.87, 0.25, 10.78], [2.42, 7.41, 0.03], [1.59, 1.69, 8.43], [3.56, 9.05, 8.63], [0.81, 4.34, 2.87], [2.9, 0.8, 2.51], [8.61, 8.46, 10.29], [6.67, 11.64, 3.9], [5.96, 3.5, 2.47], [8.65, 5.92, 7.98], [2.75, 9.54, 4.49], [11.44, 3.84, 6.39], [1.98, 6.22, 5.61], [11.38, 10.36, 2.2], [10.71, 0.28, 5.41], [7.53, 2.92, 6.15], [8.0, 8.43, 2.58], [7.09, 11.13, 8.74], [3.64, 5.45, 8.72], [0.07, 10.43, 10.23], [6.53, 2.75, 10.46], [9.25, 5.89, 4.3], [0.28, 5.79, 9.52], [11.58, 1.88, 0.46], [9.15, 4.71, 0.05]], "O": [[9.25, 4.51, 6.27], [8.92, 2.27, 11.09], [10.08, 0.63, 1.9], [1.1, 11.19, 3.85], [4.33, 11.22, 1.3], [6.7, 10.21, 1.98], [11.42, 5.52, 4.57], [6.66, 9.61, 10.97], [9.08, 6.34, 1.8], [4.25, 5.29, 1.18], [3.69, 9.57, 11.0], [2.84, 2.32, 10.22], [3.93, 2.69, 3.47], [1.1, 11.69, 0.79], [7.44, 1.55, 2.26], [10.18, 6.71, 10.9], [9.23, 11.4, 9.89], [4.47, 7.22, 7.39], [4.28, 11.36, 4.34], [6.31, 0.59, 10.7], [11.52, 1.27, 9.98], [7.01, 7.71, 5.04], [8.39, 10.06, 4.22], [7.73, 8.85, 8.08], [11.38, 6.27, 7.36], [7.52, 6.22, 10.27], [4.77, 11.5, 8.48], [1.1, 8.4, 5.91], [8.63, 1.21, 4.83], [6.94, 4.36, 0.54], [7.81, 1.88, 8.36], [1.54, 4.21, 8.02], [2.44, 5.98, 3.3], [1.9, 11.11, 9.19], [5.59, 5.48, 3.9], [10.86, 8.66, 8.92], [9.36, 9.36, 0.69], [4.05, 4.84, 6.23], [1.78, 3.76, 5.06], [3.01, 1.49, 6.54], [10.59, 8.26, 2.95], [2.23, 5.14, 10.74], [1.89, 2.85, 1.3], [9.99, 10.02, 6.48], [4.94, 4.42, 10.31], [10.01, 4.0, 9.2], [6.74, 5.23, 6.97], [0.5, 6.01, 1.09], [3.38, 10.13, 6.55], [1.99, 7.44, 9.24], [9.35, 7.48, 6.19], [10.87, 1.64, 7.34], [4.75, 2.38, 0.57], [10.36, 3.52, 1.79], [3.63, 8.42, 1.98], [0.46, 8.81, 0.4], [6.55, 10.83, 6.3], [4.52, 7.1, 10.45], [10.98, 2.4, 4.29], [5.51, 1.91, 5.66], [8.09, 3.8, 3.79], [6.01, 7.44, 1.35], [4.0, 7.49, 4.73]], "Zr": [[10.81, 7.38, 1.13], [4.54, 0.05, 6.44], [11.09, 8.29, 6.98], [3.29, 3.67, 0.01], [9.29, 2.29, 3.1], [9.7, 1.88, 9.21], [5.16, 9.41, 0.76], [4.26, 6.63, 2.83], [5.52, 6.44, 5.83], [5.84, 6.06, 11.44], [8.06, 9.19, 6.06], [3.63, 3.06, 5.39]]}}, "density": {"method": "The volume that VASP's r²SCAN+rVV10 gave after the learned potential's quench.", "known_error": "It was 4% from the measured density (root mean square) in 45 oxide glasses and dense films.", "g_per_cm3": 5.93}, "thermal_conductivity": {"method": "Calculated by the harmonic theory of Allen and Feldman, in r²SCAN+rVV10 without spin, by our plane-wave PAW DFT code. That relaxed the cell's atoms again at its volume, to 0.003 eV/Å, and found its force constants by perturbation theory, at 500 eV and Γ. They were interpolated to 4×4×4 wavevectors, with the long-ranged forces of the Born charges. A mode's diffusivity sums its couplings to the others by the heat flux, and we gave that sum's delta function a Gaussian's standard deviation of 0.87 meV, which is four spacings of the lower half of the modes. The modes have Bose–Einstein statistics, and the structure is frozen at every temperature. Anharmonicity, the long free paths of sound waves, any electrons' heat and a film's interfaces are left out.", "known_error": "It usually reads low, and it failed its check on films. For about 55 bulk oxide glasses at room temperature, it gave a median 0.8 of the measured value, and 0.65 to 1.1 for eight in ten. About a quarter of those were measured as diffusivities, which we multiplied by our own heat capacities. For 19 oxide and nitride films the median was 0.8 too, but that range was 0.5 to 1.6, and it predicted the changes between one laboratory's films no better than assuming none. In–Zn and In–Ga–Zn oxides read 0.45 to 0.75, and no oxide of Hf or Zr could be checked. Other temperatures are nearly unchecked, and the cold values can be much lower still, as Si₃N₄'s was at 100 K.", "at_300_k_w_per_m_k": 0.765, "along_x_y_and_z_at_300_k_w_per_m_k": [0.729, 0.782, 0.784], "by_temperature_w_per_m_k": {"100 K": 0.432, "150 K": 0.573, "200 K": 0.665, "250 K": 0.725, "300 K": 0.765, "400 K": 0.811, "500 K": 0.836, "600 K": 0.85}}, "dielectric_response": {"method": "Perturbation theory in r²SCAN+rVV10 by our DFT code, on a shifted 2×2×2 mesh, with the ions' part from the harmonic modes at Γ. One soft mode can dominate that part in a cell.", "known_error": "These weren't themselves checked against measurements. In 356 oxide cells both constants were a median 2% above those of a method in VASP, whose static constant erred by about 25% against measured oxides. That one was 1.6 to 1.8 times too high for five of nine films with much La or Zr, and only 0.4 to 0.6 of the four highest measured constants, those of Nb₂O₅, SrTa₂O₆, LaLuO₃ and a bismuth borate.", "electronic_dielectric_constant": 4.32, "static_dielectric_constant": 24.7, "mean_born_charges_e": {"La": 4.13, "O": -2.64, "Zr": 4.91}}, "run_times": ["r²SCAN+rVV10 relaxation, perturbation theory with a field and Allen–Feldman sums in our DFT code (101 atoms): 685 s on 16 vCPUs (AMD EPYC)."]}